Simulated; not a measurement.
{"material": "amorphous Pr₀.₈Al₀.₂O₁.₅ on 4H-SiC", "family": "amorphous insulators on GaN and silicon carbide", "design": {"channel": "4H-SiC", "host": "Pr", "guest": "Al", "share": 0.2, "nitrogen": 0}, "what": "one periodic stack of amorphous Pr₀.₈Al₀.₂O₁.₅ and 4H-SiC(0001), with two interfaces", "formula": "Al7Pr29C120H24O66Si120", "method": "Quenched from the melt with the learned potential PET-MAD, and partly relaxed in r²SCAN (our DFT code) with the channel's inner planes held. The barriers use this stack's line-up, HSE06 edges for the channel, and dielectric-dependent PBE0 edges for the vibrating glass. The channel is two mirrored halves, whose backs are capped with hydrogen and face each other across a gap.", "check_against_measurements": {"summary": "Barriers for holes were compared with 18 photoemission values from three groups, mostly of simple oxides on GaN. A change of insulator within one group's values was 0.63 eV off, against 1.03 eV for predicting no change, but among the metal oxides alone it was hardly better than predicting no change. Barriers for electrons failed the same check (1.6 eV off, no better than no change), and oxynitrides, the interface's own dipole and the other properties are unchecked.", "properties": {"barrier for holes": {"bar": "missed, with an error in a change of 0.63 eV, where 0.5 was allowed and predicting no change gives 1.03", "least_change_taken_as_resolved": "0.65 eV"}}, "failed": {"barrier for electrons": "an error in a change of 1.63 eV, against a bar of 0.50 and 1.60 for predicting no change"}}, "known_limit": "Against 12 measured cases on GaN and SiC, ten of this method's conduction edges were within about 0.8 eV, as often high as low. MgO's was about 3 eV too low, and that of an oxide of Al and Ti 1.5 eV too high. So a change in the barrier for electrons between insulators was no better than predicting none. Where our DFT code holds a lanthanide's 4f shell in the core, it uses pslibrary's PAW files with an added f projector. That projector was set by agreement with VASP, so a repeat in VASP isn't wholly independent.", "caveats": ["The learned potential treated Pr as La. DFT has Pr with its 4f shell in the core, so the edges leave out any 4f levels.", "By our own rule, a cell is partly crystallised if its cations' strongest Bragg peak is over half a perfect crystal's. Glassy ones have 0.15 to 0.4 of it, and some lie between.", "The hybrid's gaps of these glasses can miss those of real films by about 2 eV either way. Silica's is 9.9 eV against a measured 8.9 (Afanas'ev and Stesmans, 2000), and MgO's barriers on GaN are 2.3 eV for holes and 0.1 for electrons, against a measured 1.2 and 2.8 (Supardan and colleagues, 2019)."], "quench_ps": 13.8, "partly_crystallised": false, "strongest_bragg_peak_of_the_cations": 0.276, "barriers_ev": {"electrons": -0.37, "holes": 2.481}, "r2scan_gap_at_one_k_point_ev": 1.267, "largest_force_left_ev_angstrom": 0.224, "structure_from_learned_potential": {"lattice_angstrom": [[9.228, 5.328, 0.0], [-9.228, 5.328, 0.0], [0.0, 0.0, 46.066]], "sites_fractional": [["Si", 0.998, 0.4979, 0.5975], ["Si", 0.1634, 0.8328, 0.594], ["Si", 0.0004, 0.0046, 0.5945], ["Si", 0.1669, 0.334, 0.5959], ["Si", 0.3365, 0.6652, 0.5948], ["Si", 0.3313, 0.1681, 0.5943], ["Si", 0.499, 0.5014, 0.5962], ["Si", 0.6676, 0.8352, 0.5952], ["Si", 0.4972, 0.9998, 0.5939], ["Si", 0.6638, 0.3303, 0.5949], ["Si", 0.8335, 0.6684, 0.5955], ["Si", 0.8246, 0.1623, 0.5953], ["C", 0.1661, 0.665, 0.5827], ["C", 0.3306, 0.0003, 0.5808], ["C", 0.167, 0.1693, 0.5811], ["C", 0.3329, 0.4986, 0.5813], ["C", 0.5005, 0.8342, 0.5814], ["C", 0.4985, 0.3349, 0.582], ["C", 0.6657, 0.6669, 0.5819], ["C", 0.8316, 0.0001, 0.5812], ["C", 0.6625, 0.1651, 0.5805], ["C", 0.8331, 0.4998, 0.5824], ["C", 0.9987, 0.8348, 0.5813], ["C", 0.997, 0.3313, 0.5829], ["Si", 0.1662, 0.6658, 0.5408], ["Si", 0.3328, 0.0002, 0.5399], ["Si", 0.1668, 0.1674, 0.5401], ["Si", 0.3333, 0.4995, 0.5403], ["Si", 0.5003, 0.8335, 0.5402], ["Si", 0.4997, 0.334, 0.5405], ["Si", 0.6663, 0.6665, 0.5406], ["Si", 0.8328, 0.9999, 0.5403], ["Si", 0.6661, 0.1664, 0.54], ["Si", 0.8337, 0.5, 0.5409], ["Si", 0.9996, 0.8335, 0.5402], ["Si", 0.9994, 0.3331, 0.5411], ["C", 0.1667, 0.5, 0.5267], ["C", 0.3333, 0.8333, 0.5267], ["C", 0.1667, 1.0, 0.5267], ["C", 0.3333, 0.3333, 0.5267], ["C", 0.5, 0.6667, 0.5267], ["C", 0.5, 0.1667, 0.5267], ["C", 0.6667, 0.5, 0.5267], ["C", 0.8333, 0.8333, 0.5267], ["C", 0.6667, 1.0, 0.5267], ["C", 0.8333, 0.3333, 0.5267], ["C", 0.0, 0.6667, 0.5267], ["C", 0.0, 0.1667, 0.5267], ["Si", 0.1667, 0.5, 0.4856], ["Si", 0.3333, 0.8333, 0.4856], ["Si", 0.1667, 1.0, 0.4856], ["Si", 0.3333, 0.3333, 0.4856], ["Si", 0.5, 0.6667, 0.4856], ["Si", 0.5, 0.1667, 0.4856], ["Si", 0.6667, 0.5, 0.4856], ["Si", 0.8333, 0.8333, 0.4856], ["Si", 0.6667, 1.0, 0.4856], ["Si", 0.8333, 0.3333, 0.4856], ["Si", 0.0, 0.6667, 0.4856], ["Si", 0.0, 0.1667, 0.4856], ["C", 0.1667, 0.6667, 0.4719], ["C", 0.3333, 0.0, 0.4719], ["C", 0.1667, 0.1667, 0.4719], ["C", 0.3333, 0.5, 0.4719], ["C", 0.5, 0.8333, 0.4719], ["C", 0.5, 0.3333, 0.4719], ["C", 0.6667, 0.6667, 0.4719], ["C", 0.8333, 0.0, 0.4719], ["C", 0.6667, 0.1667, 0.4719], ["C", 0.8333, 0.5, 0.4719], ["C", 0.0, 0.8333, 0.4719], ["C", 0.0, 0.3333, 0.4719], ["Si", 0.1667, 0.6667, 0.4309], ["Si", 0.3333, 0.0, 0.4309], ["Si", 0.1667, 0.1667, 0.4309], ["Si", 0.3333, 0.5, 0.4309], ["Si", 0.5, 0.8333, 0.4309], ["Si", 0.5, 0.3333, 0.4309], ["Si", 0.6667, 0.6667, 0.4309], ["Si", 0.8333, 0.0, 0.4309], ["Si", 0.6667, 0.1667, 0.4309], ["Si", 0.8333, 0.5, 0.4309], ["Si", 0.0, 0.8333, 0.4309], ["Si", 0.0, 0.3333, 0.4309], ["C", 1.0, 0.5, 0.4174], ["C", 0.1667, 0.8333, 0.4174], ["C", 0.0, 0.0, 0.4174], ["C", 0.1667, 0.3333, 0.4174], ["C", 0.3333, 0.6667, 0.4174], ["C", 0.3333, 0.1667, 0.4174], ["C", 0.5, 0.5, 0.4174], ["C", 0.6667, 0.8333, 0.4174], ["C", 0.5, 1.0, 0.4174], ["C", 0.6667, 0.3333, 0.4174], ["C", 0.8333, 0.6667, 0.4174], ["C", 0.8333, 0.1667, 0.4174], ["Si", 1.0, 0.5, 0.3763], ["Si", 0.1667, 0.8333, 0.3763], ["Si", 0.0, 0.0, 0.3763], ["Si", 0.1667, 0.3333, 0.3763], ["Si", 0.3333, 0.6667, 0.3763], ["Si", 0.3333, 0.1667, 0.3763], ["Si", 0.5, 0.5, 0.3763], ["Si", 0.6667, 0.8333, 0.3763], ["Si", 0.5, 1.0, 0.3763], ["Si", 0.6667, 0.3333, 0.3763], ["Si", 0.8333, 0.6667, 0.3763], ["Si", 0.8333, 0.1667, 0.3763], ["C", 0.1667, 0.6667, 0.3626], ["C", 0.3333, 0.0, 0.3626], ["C", 0.1667, 0.1667, 0.3626], ["C", 0.3333, 0.5, 0.3626], ["C", 0.5, 0.8333, 0.3626], ["C", 0.5, 0.3333, 0.3626], ["C", 0.6667, 0.6667, 0.3626], ["C", 0.8333, 0.0, 0.3626], ["C", 0.6667, 0.1667, 0.3626], ["C", 0.8333, 0.5, 0.3626], ["C", 0.0, 0.8333, 0.3626], ["C", 0.0, 0.3333, 0.3626], ["H", 0.1667, 0.6667, 0.3393], ["H", 0.3333, 0.0, 0.3393], ["H", 0.1667, 0.1667, 0.3393], ["H", 0.3333, 0.5, 0.3393], ["H", 0.5, 0.8333, 0.3393], ["H", 0.5, 0.3333, 0.3393], ["H", 0.6667, 0.6667, 0.3393], ["H", 0.8333, 0.0, 0.3393], ["H", 0.6667, 0.1667, 0.3393], ["H", 0.8333, 0.5, 0.3393], ["H", 0.0, 0.8333, 0.3393], ["H", 0.0, 0.3333, 0.3393], ["Si", 0.0003, 0.5021, 0.9989], ["Si", 0.1691, 0.8393, 0.9998], ["Si", 0.9988, 0.0025, 0.0093], ["Si", 0.1598, 0.3298, 0.9995], ["Si", 0.3337, 0.6671, 0.997], ["Si", 0.3322, 0.1682, 0.0011], ["Si", 0.501, 0.5009, 0.999], ["Si", 0.67, 0.8312, 0.9995], ["Si", 0.5006, 0.0029, 0.9991], ["Si", 0.6673, 0.3361, 0.9972], ["Si", 0.8364, 0.6706, 0.0002], ["Si", 0.8298, 0.1662, 0.9988], ["C", 0.1683, 0.67, 0.0123], ["C", 0.3344, 0.0019, 0.014], ["C", 0.167, 0.1697, 0.0154], ["C", 0.331, 0.4992, 0.0121], ["C", 0.5014, 0.8335, 0.012], ["C", 0.5011, 0.3346, 0.0131], ["C", 0.6677, 0.6662, 0.0138], ["C", 0.8302, 0.0012, 0.0146], ["C", 0.6662, 0.1694, 0.0129], ["C", 0.8335, 0.5017, 0.0127], ["C", 0.0019, 0.8352, 0.0151], ["C", 0.9965, 0.3333, 0.0132], ["Si", 0.1675, 0.6672, 0.0539], ["Si", 0.3341, 0.0002, 0.0547], ["Si", 0.1674, 0.168, 0.056], ["Si", 0.3329, 0.5003, 0.0537], ["Si", 0.4997, 0.8328, 0.0537], ["Si", 0.501, 0.3338, 0.0542], ["Si", 0.6662, 0.666, 0.0546], ["Si", 0.832, 0.0003, 0.0556], ["Si", 0.6666, 0.1678, 0.054], ["Si", 0.8327, 0.4995, 0.054], ["Si", 0.0004, 0.8328, 0.0559], ["Si", 0.9991, 0.3337, 0.0542], ["C", 0.1667, 0.5, 0.0682], ["C", 0.3333, 0.8333, 0.0682], ["C", 0.1667, 1.0, 0.0682], ["C", 0.3333, 0.3333, 0.0682], ["C", 0.5, 0.6667, 0.0682], ["C", 0.5, 0.1667, 0.0682], ["C", 0.6667, 0.5, 0.0682], ["C", 0.8333, 0.8333, 0.0682], ["C", 0.6667, 1.0, 0.0682], ["C", 0.8333, 0.3333, 0.0682], ["C", 0.0, 0.6667, 0.0682], ["C", 0.0, 0.1667, 0.0682], ["Si", 0.1667, 0.5, 0.1093], ["Si", 0.3333, 0.8333, 0.1093], ["Si", 0.1667, 1.0, 0.1093], ["Si", 0.3333, 0.3333, 0.1093], ["Si", 0.5, 0.6667, 0.1093], ["Si", 0.5, 0.1667, 0.1093], ["Si", 0.6667, 0.5, 0.1093], ["Si", 0.8333, 0.8333, 0.1093], ["Si", 0.6667, 1.0, 0.1093], ["Si", 0.8333, 0.3333, 0.1093], ["Si", 0.0, 0.6667, 0.1093], ["Si", 0.0, 0.1667, 0.1093], ["C", 0.1667, 0.6667, 0.123], ["C", 0.3333, 0.0, 0.123], ["C", 0.1667, 0.1667, 0.123], ["C", 0.3333, 0.5, 0.123], ["C", 0.5, 0.8333, 0.123], ["C", 0.5, 0.3333, 0.123], ["C", 0.6667, 0.6667, 0.123], ["C", 0.8333, 0.0, 0.123], ["C", 0.6667, 0.1667, 0.123], ["C", 0.8333, 0.5, 0.123], ["C", 0.0, 0.8333, 0.123], ["C", 0.0, 0.3333, 0.123], ["Si", 0.1667, 0.6667, 0.164], ["Si", 0.3333, 0.0, 0.164], ["Si", 0.1667, 0.1667, 0.164], ["Si", 0.3333, 0.5, 0.164], ["Si", 0.5, 0.8333, 0.164], ["Si", 0.5, 0.3333, 0.164], ["Si", 0.6667, 0.6667, 0.164], ["Si", 0.8333, 0.0, 0.164], ["Si", 0.6667, 0.1667, 0.164], ["Si", 0.8333, 0.5, 0.164], ["Si", 0.0, 0.8333, 0.164], ["Si", 0.0, 0.3333, 0.164], ["C", 1.0, 0.5, 0.1775], ["C", 0.1667, 0.8333, 0.1775], ["C", 0.0, 0.0, 0.1775], ["C", 0.1667, 0.3333, 0.1775], ["C", 0.3333, 0.6667, 0.1775], ["C", 0.3333, 0.1667, 0.1775], ["C", 0.5, 0.5, 0.1775], ["C", 0.6667, 0.8333, 0.1775], ["C", 0.5, 1.0, 0.1775], ["C", 0.6667, 0.3333, 0.1775], ["C", 0.8333, 0.6667, 0.1775], ["C", 0.8333, 0.1667, 0.1775], ["Si", 1.0, 0.5, 0.2186], ["Si", 0.1667, 0.8333, 0.2186], ["Si", 0.0, 0.0, 0.2186], ["Si", 0.1667, 0.3333, 0.2186], ["Si", 0.3333, 0.6667, 0.2186], ["Si", 0.3333, 0.1667, 0.2186], ["Si", 0.5, 0.5, 0.2186], ["Si", 0.6667, 0.8333, 0.2186], ["Si", 0.5, 1.0, 0.2186], ["Si", 0.6667, 0.3333, 0.2186], ["Si", 0.8333, 0.6667, 0.2186], ["Si", 0.8333, 0.1667, 0.2186], ["C", 0.1667, 0.6667, 0.2323], ["C", 0.3333, 0.0, 0.2323], ["C", 0.1667, 0.1667, 0.2323], ["C", 0.3333, 0.5, 0.2323], ["C", 0.5, 0.8333, 0.2323], ["C", 0.5, 0.3333, 0.2323], ["C", 0.6667, 0.6667, 0.2323], ["C", 0.8333, 0.0, 0.2323], ["C", 0.6667, 0.1667, 0.2323], ["C", 0.8333, 0.5, 0.2323], ["C", 0.0, 0.8333, 0.2323], ["C", 0.0, 0.3333, 0.2323], ["H", 0.1667, 0.6667, 0.2555], ["H", 0.3333, 0.0, 0.2555], ["H", 0.1667, 0.1667, 0.2555], ["H", 0.3333, 0.5, 0.2555], ["H", 0.5, 0.8333, 0.2555], ["H", 0.5, 0.3333, 0.2555], ["H", 0.6667, 0.6667, 0.2555], ["H", 0.8333, 0.0, 0.2555], ["H", 0.6667, 0.1667, 0.2555], ["H", 0.8333, 0.5, 0.2555], ["H", 0.0, 0.8333, 0.2555], ["H", 0.0, 0.3333, 0.2555], ["Pr", 0.309, 0.302, 0.6705], ["O", 0.3911, 0.446, 0.7282], ["Pr", 0.8714, 0.058, 0.7381], ["O", 0.4924, 0.2519, 0.8526], ["O", 0.5521, 0.6882, 0.9057], ["O", 0.2003, 0.1412, 0.9145], ["Pr", 0.5185, 0.0064, 0.7665], ["O", 0.3316, 0.6655, 0.9612], ["O", 0.4993, 0.5113, 0.6327], ["O", 0.9515, 0.8533, 0.9015], ["Pr", 0.8831, 0.8699, 0.6645], ["Pr", 0.6238, 0.425, 0.8088], ["O", 0.8289, 0.0405, 0.6867], ["O", 0.82, 0.1485, 0.9638], ["Al", 0.4544, 0.3787, 0.87], ["Al", 0.3248, 0.0011, 0.6439], ["O", 0.8378, 0.6768, 0.6309], ["O", 0.3645, 0.9038, 0.9057], ["O", 0.7933, 0.6838, 0.8048], ["Pr", 0.446, 0.1542, 0.9289], ["O", 0.6363, 0.088, 0.8505], ["Pr", 0.2268, 0.0696, 0.7958], ["O", 0.2753, 0.3387, 0.866], ["Pr", 0.6412, 0.7918, 0.8025], ["O", 0.0104, 0.7008, 0.6967], ["O", 0.6546, 0.3191, 0.6298], ["Al", 0.851, 0.7039, 0.7674], ["O", 0.7669, 0.8006, 0.7532], ["O", 0.3422, 0.9274, 0.8046], ["O", 0.0032, 0.5037, 0.9636], ["Pr", 0.1715, 0.4811, 0.856], ["O", 0.1211, 0.4769, 0.6969], ["O", 0.914, 0.5717, 0.9029], ["O", 0.8589, 0.6972, 0.9655], ["O", 0.1337, 0.6843, 0.8444], ["O", 0.711, 0.8644, 0.8534], ["O", 0.644, 0.2485, 0.783], ["Pr", 0.1615, 0.9374, 0.7179], ["O", 0.3868, 0.3233, 0.7872], ["O", 0.0028, 0.4972, 0.6335], ["Pr", 0.3093, 0.4245, 0.9302], ["O", 0.6665, 0.2461, 0.9005], ["O", 0.1724, 0.8446, 0.6301], ["O", 0.9348, 0.1791, 0.8466], ["O", 0.4928, 0.3852, 0.9071], ["O", 0.3275, 0.157, 0.6308], ["Pr", 0.5964, 0.9082, 0.9303], ["O", 0.5777, 0.5526, 0.854], ["O", 0.7385, 0.0204, 0.7865], ["O", 0.1222, 0.4538, 0.8046], ["O", 0.4777, 0.9966, 0.6298], ["Pr", 0.2129, 0.3749, 0.7635], ["O", 0.3508, 0.0749, 0.7498], ["Pr", 0.9298, 0.6905, 0.861], ["Pr", 0.1899, 0.6929, 0.7929], ["O", 0.0434, 0.7771, 0.7658], ["O", 0.5087, 0.5057, 0.9638], ["O", 0.1743, 0.3347, 0.6316], ["Al", 0.7691, 0.0482, 0.8638], ["Pr", 0.6107, 0.0298, 0.6752], ["Pr", 0.8778, 0.3189, 0.927], ["Al", 0.5217, 0.6805, 0.6507], ["O", 0.3274, 0.9586, 0.6804], ["Pr", 0.0356, 0.9777, 0.945], ["Pr", 0.535, 0.7023, 0.7217], ["Pr", 0.9734, 0.2806, 0.6628], ["O", 0.8106, 0.0681, 0.901], ["O", 0.6637, 0.8315, 0.6315], ["O", 0.4107, 0.7019, 0.8506], ["O", 0.641, 0.664, 0.6794], ["Pr", 0.0733, 0.0856, 0.8729], ["O", 0.1597, 0.8544, 0.9646], ["O", 0.4571, 0.7582, 0.6793], ["O", 0.7893, 0.4004, 0.8414], ["O", 0.1426, 0.9569, 0.8444], ["O", 0.9564, 0.3022, 0.7547], ["O", 0.6112, 0.9625, 0.7258], ["O", 0.4974, 0.0079, 0.9638], ["Pr", 0.3568, 0.914, 0.856], ["O", 0.3103, 0.1629, 0.9665], ["O", 0.1403, 0.3015, 0.9648], ["O", 0.7989, 0.1483, 0.6303], ["Al", 0.5589, 0.7009, 0.868], ["O", 0.5068, 0.3128, 0.6895], ["Pr", 0.859, 0.26, 0.8046], ["Pr", 0.5179, 0.3257, 0.7384], ["Pr", 0.1562, 0.6897, 0.9292], ["O", 0.6952, 0.8359, 0.9647], ["O", 0.1197, 0.0991, 0.6945], ["Pr", 0.9378, 0.4793, 0.7251], ["O", 0.6686, 0.3405, 0.9615], ["O", 0.7551, 0.5245, 0.7536], ["O", 0.7946, 0.3177, 0.6922], ["O", 0.0032, 0.0184, 0.6295], ["O", 0.3565, 0.6613, 0.6301], ["O", 0.4191, 0.7256, 0.7725], ["Al", 0.6568, 0.2558, 0.8631], ["Pr", 0.1998, 0.6789, 0.666], ["O", 0.089, 0.1218, 0.7654], ["Pr", 0.7226, 0.4792, 0.6641], ["Pr", 0.7072, 0.5846, 0.9281], ["O", 0.1357, 0.4738, 0.9064]]}, "structure_after_r2scan": {"lattice_angstrom": [[9.228, 5.328, 0.0], [-9.228, 5.328, 0.0], [0.0, 0.0, 46.066]], "sites_fractional": [["Si", 0.9983, 0.4961, 0.5973], ["Si", 0.1641, 0.8306, 0.5944], ["Si", 0.0004, 0.0024, 0.5946], ["Si", 0.1673, 0.3314, 0.5964], ["Si", 0.3379, 0.6639, 0.5947], ["Si", 0.3314, 0.1643, 0.5948], ["Si", 0.4982, 0.4973, 0.5962], ["Si", 0.6675, 0.8331, 0.5956], ["Si", 0.4987, 0.9985, 0.5937], ["Si", 0.6649, 0.3294, 0.5947], ["Si", 0.8339, 0.6658, 0.5956], ["Si", 0.8229, 0.1585, 0.5952], ["C", 0.1669, 0.6635, 0.5828], ["C", 0.3312, 0.998, 0.581], ["C", 0.1678, 0.1672, 0.5813], ["C", 0.3326, 0.4963, 0.5814], ["C", 0.5015, 0.833, 0.5813], ["C", 0.4979, 0.3318, 0.5821], ["C", 0.6654, 0.6647, 0.5823], ["C", 0.8314, 0.9975, 0.5812], ["C", 0.663, 0.164, 0.5803], ["C", 0.8339, 0.4987, 0.5821], ["C", 0.9993, 0.833, 0.5815], ["C", 0.9969, 0.3287, 0.5833], ["Si", 0.1663, 0.6656, 0.5409], ["Si", 0.3328, 0.9999, 0.5401], ["Si", 0.1671, 0.1672, 0.5404], ["Si", 0.3331, 0.4988, 0.5405], ["Si", 0.5007, 0.8334, 0.5403], ["Si", 0.4993, 0.3333, 0.5406], ["Si", 0.6662, 0.6662, 0.5408], ["Si", 0.8325, 0.9992, 0.5404], ["Si", 0.6661, 0.1661, 0.5399], ["Si", 0.8338, 0.4998, 0.5408], ["Si", 0.9997, 0.8332, 0.5404], ["Si", 0.9993, 0.3324, 0.5412], ["C", 0.1667, 0.5, 0.5267], ["C", 0.3333, 0.8333, 0.5267], ["C", 0.1667, 1.0, 0.5267], ["C", 0.3333, 0.3333, 0.5267], ["C", 0.5, 0.6667, 0.5267], ["C", 0.5, 0.1667, 0.5267], ["C", 0.6667, 0.5, 0.5267], ["C", 0.8333, 0.8333, 0.5267], ["C", 0.6667, 1.0, 0.5267], ["C", 0.8333, 0.3333, 0.5267], ["C", 0.0, 0.6667, 0.5267], ["C", 0.0, 0.1667, 0.5267], ["Si", 0.1667, 0.5, 0.4856], ["Si", 0.3333, 0.8333, 0.4856], ["Si", 0.1667, 1.0, 0.4856], ["Si", 0.3333, 0.3333, 0.4856], ["Si", 0.5, 0.6667, 0.4856], ["Si", 0.5, 0.1667, 0.4856], ["Si", 0.6667, 0.5, 0.4856], ["Si", 0.8333, 0.8333, 0.4856], ["Si", 0.6667, 1.0, 0.4856], ["Si", 0.8333, 0.3333, 0.4856], ["Si", 0.0, 0.6667, 0.4856], ["Si", 0.0, 0.1667, 0.4856], ["C", 0.1667, 0.6667, 0.4719], ["C", 0.3333, 0.0, 0.4719], ["C", 0.1667, 0.1667, 0.4719], ["C", 0.3333, 0.5, 0.4719], ["C", 0.5, 0.8333, 0.4719], ["C", 0.5, 0.3333, 0.4719], ["C", 0.6667, 0.6667, 0.4719], ["C", 0.8333, 0.0, 0.4719], ["C", 0.6667, 0.1667, 0.4719], ["C", 0.8333, 0.5, 0.4719], ["C", 0.0, 0.8333, 0.4719], ["C", 0.0, 0.3333, 0.4719], ["Si", 0.1667, 0.6667, 0.4309], ["Si", 0.3333, 0.0, 0.4309], ["Si", 0.1667, 0.1667, 0.4309], ["Si", 0.3333, 0.5, 0.4309], ["Si", 0.5, 0.8333, 0.4309], ["Si", 0.5, 0.3333, 0.4309], ["Si", 0.6667, 0.6667, 0.4309], ["Si", 0.8333, 0.0, 0.4309], ["Si", 0.6667, 0.1667, 0.4309], ["Si", 0.8333, 0.5, 0.4309], ["Si", 0.0, 0.8333, 0.4309], ["Si", 0.0, 0.3333, 0.4309], ["C", 1.0, 0.5, 0.4174], ["C", 0.1667, 0.8333, 0.4174], ["C", 0.0, 0.0, 0.4174], ["C", 0.1667, 0.3333, 0.4174], ["C", 0.3333, 0.6667, 0.4174], ["C", 0.3333, 0.1667, 0.4174], ["C", 0.5, 0.5, 0.4174], ["C", 0.6667, 0.8333, 0.4174], ["C", 0.5, 1.0, 0.4174], ["C", 0.6667, 0.3333, 0.4174], ["C", 0.8333, 0.6667, 0.4174], ["C", 0.8333, 0.1667, 0.4174], ["Si", 1.0, 0.5, 0.3763], ["Si", 0.1667, 0.8333, 0.3763], ["Si", 0.0, 0.0, 0.3763], ["Si", 0.1667, 0.3333, 0.3763], ["Si", 0.3333, 0.6667, 0.3763], ["Si", 0.3333, 0.1667, 0.3763], ["Si", 0.5, 0.5, 0.3763], ["Si", 0.6667, 0.8333, 0.3763], ["Si", 0.5, 1.0, 0.3763], ["Si", 0.6667, 0.3333, 0.3763], ["Si", 0.8333, 0.6667, 0.3763], ["Si", 0.8333, 0.1667, 0.3763], ["C", 0.1667, 0.6667, 0.3626], ["C", 0.3333, 0.0, 0.3626], ["C", 0.1667, 0.1667, 0.3626], ["C", 0.3333, 0.5, 0.3626], ["C", 0.5, 0.8333, 0.3626], ["C", 0.5, 0.3333, 0.3626], ["C", 0.6667, 0.6667, 0.3626], ["C", 0.8333, 0.0, 0.3626], ["C", 0.6667, 0.1667, 0.3626], ["C", 0.8333, 0.5, 0.3626], ["C", 0.0, 0.8333, 0.3626], ["C", 0.0, 0.3333, 0.3626], ["H", 0.1667, 0.6667, 0.3393], ["H", 0.3333, 0.0, 0.3393], ["H", 0.1667, 0.1667, 0.3393], ["H", 0.3333, 0.5, 0.3393], ["H", 0.5, 0.8333, 0.3393], ["H", 0.5, 0.3333, 0.3393], ["H", 0.6667, 0.6667, 0.3393], ["H", 0.8333, 0.0, 0.3393], ["H", 0.6667, 0.1667, 0.3393], ["H", 0.8333, 0.5, 0.3393], ["H", 0.0, 0.8333, 0.3393], ["H", 0.0, 0.3333, 0.3393], ["Si", 0.9986, 0.4995, 0.9988], ["Si", 0.1698, 0.8407, 0.9979], ["Si", 0.0023, 0.0038, 0.0099], ["Si", 0.1596, 0.3323, 0.9999], ["Si", 0.3344, 0.6678, 0.9968], ["Si", 0.3368, 0.1724, 1.0], ["Si", 0.5005, 0.5001, 0.9985], ["Si", 0.672, 0.8325, 0.9999], ["Si", 0.503, 0.0014, 0.9988], ["Si", 0.6668, 0.3338, 0.9978], ["Si", 0.8337, 0.6687, 0.9989], ["Si", 0.8335, 0.1666, 0.9995], ["C", 0.1677, 0.6701, 0.0114], ["C", 0.3357, 0.003, 0.0127], ["C", 0.1693, 0.1704, 0.0146], ["C", 0.332, 0.5002, 0.012], ["C", 0.5025, 0.8333, 0.0121], ["C", 0.5029, 0.3362, 0.0134], ["C", 0.6674, 0.666, 0.0134], ["C", 0.8337, 0.0011, 0.0148], ["C", 0.6676, 0.1681, 0.0128], ["C", 0.8333, 0.5019, 0.0124], ["C", 0.0013, 0.8347, 0.0135], ["C", 0.9971, 0.3341, 0.014], ["Si", 0.1676, 0.6675, 0.0534], ["Si", 0.3344, 0.0003, 0.0539], ["Si", 0.168, 0.1682, 0.0559], ["Si", 0.3331, 0.5007, 0.0536], ["Si", 0.4998, 0.8324, 0.0537], ["Si", 0.5014, 0.3339, 0.0541], ["Si", 0.666, 0.6653, 0.0542], ["Si", 0.8325, 0.0003, 0.0559], ["Si", 0.6667, 0.1677, 0.0539], ["Si", 0.8324, 0.4995, 0.0538], ["Si", 0.0001, 0.8324, 0.0554], ["Si", 0.9991, 0.3341, 0.0545], ["C", 0.1667, 0.5, 0.0682], ["C", 0.3333, 0.8333, 0.0682], ["C", 0.1667, 1.0, 0.0682], ["C", 0.3333, 0.3333, 0.0682], ["C", 0.5, 0.6667, 0.0682], ["C", 0.5, 0.1667, 0.0682], ["C", 0.6667, 0.5, 0.0682], ["C", 0.8333, 0.8333, 0.0682], ["C", 0.6667, 1.0, 0.0682], ["C", 0.8333, 0.3333, 0.0682], ["C", 0.0, 0.6667, 0.0682], ["C", 0.0, 0.1667, 0.0682], ["Si", 0.1667, 0.5, 0.1093], ["Si", 0.3333, 0.8333, 0.1093], ["Si", 0.1667, 1.0, 0.1093], ["Si", 0.3333, 0.3333, 0.1093], ["Si", 0.5, 0.6667, 0.1093], ["Si", 0.5, 0.1667, 0.1093], ["Si", 0.6667, 0.5, 0.1093], ["Si", 0.8333, 0.8333, 0.1093], ["Si", 0.6667, 1.0, 0.1093], ["Si", 0.8333, 0.3333, 0.1093], ["Si", 0.0, 0.6667, 0.1093], ["Si", 0.0, 0.1667, 0.1093], ["C", 0.1667, 0.6667, 0.123], ["C", 0.3333, 0.0, 0.123], ["C", 0.1667, 0.1667, 0.123], ["C", 0.3333, 0.5, 0.123], ["C", 0.5, 0.8333, 0.123], ["C", 0.5, 0.3333, 0.123], ["C", 0.6667, 0.6667, 0.123], ["C", 0.8333, 0.0, 0.123], ["C", 0.6667, 0.1667, 0.123], ["C", 0.8333, 0.5, 0.123], ["C", 0.0, 0.8333, 0.123], ["C", 0.0, 0.3333, 0.123], ["Si", 0.1667, 0.6667, 0.164], ["Si", 0.3333, 0.0, 0.164], ["Si", 0.1667, 0.1667, 0.164], ["Si", 0.3333, 0.5, 0.164], ["Si", 0.5, 0.8333, 0.164], ["Si", 0.5, 0.3333, 0.164], ["Si", 0.6667, 0.6667, 0.164], ["Si", 0.8333, 0.0, 0.164], ["Si", 0.6667, 0.1667, 0.164], ["Si", 0.8333, 0.5, 0.164], ["Si", 0.0, 0.8333, 0.164], ["Si", 0.0, 0.3333, 0.164], ["C", 1.0, 0.5, 0.1775], ["C", 0.1667, 0.8333, 0.1775], ["C", 0.0, 0.0, 0.1775], ["C", 0.1667, 0.3333, 0.1775], ["C", 0.3333, 0.6667, 0.1775], ["C", 0.3333, 0.1667, 0.1775], ["C", 0.5, 0.5, 0.1775], ["C", 0.6667, 0.8333, 0.1775], ["C", 0.5, 1.0, 0.1775], ["C", 0.6667, 0.3333, 0.1775], ["C", 0.8333, 0.6667, 0.1775], ["C", 0.8333, 0.1667, 0.1775], ["Si", 1.0, 0.5, 0.2186], ["Si", 0.1667, 0.8333, 0.2186], ["Si", 0.0, 0.0, 0.2186], ["Si", 0.1667, 0.3333, 0.2186], ["Si", 0.3333, 0.6667, 0.2186], ["Si", 0.3333, 0.1667, 0.2186], ["Si", 0.5, 0.5, 0.2186], ["Si", 0.6667, 0.8333, 0.2186], ["Si", 0.5, 1.0, 0.2186], ["Si", 0.6667, 0.3333, 0.2186], ["Si", 0.8333, 0.6667, 0.2186], ["Si", 0.8333, 0.1667, 0.2186], ["C", 0.1667, 0.6667, 0.2323], ["C", 0.3333, 0.0, 0.2323], ["C", 0.1667, 0.1667, 0.2323], ["C", 0.3333, 0.5, 0.2323], ["C", 0.5, 0.8333, 0.2323], ["C", 0.5, 0.3333, 0.2323], ["C", 0.6667, 0.6667, 0.2323], ["C", 0.8333, 0.0, 0.2323], ["C", 0.6667, 0.1667, 0.2323], ["C", 0.8333, 0.5, 0.2323], ["C", 0.0, 0.8333, 0.2323], ["C", 0.0, 0.3333, 0.2323], ["H", 0.1667, 0.6667, 0.2555], ["H", 0.3333, 0.0, 0.2555], ["H", 0.1667, 0.1667, 0.2555], ["H", 0.3333, 0.5, 0.2555], ["H", 0.5, 0.8333, 0.2555], ["H", 0.5, 0.3333, 0.2555], ["H", 0.6667, 0.6667, 0.2555], ["H", 0.8333, 0.0, 0.2555], ["H", 0.6667, 0.1667, 0.2555], ["H", 0.8333, 0.5, 0.2555], ["H", 0.0, 0.8333, 0.2555], ["H", 0.0, 0.3333, 0.2555], ["Pr", 0.3018, 0.284, 0.671], ["O", 0.3894, 0.4188, 0.7272], ["Pr", 0.8849, 0.0349, 0.7376], ["O", 0.5034, 0.2199, 0.8512], ["O", 0.5549, 0.6519, 0.9056], ["O", 0.1585, 0.1192, 0.9171], ["Pr", 0.5392, 0.9811, 0.7668], ["O", 0.337, 0.6728, 0.9607], ["O", 0.4974, 0.5023, 0.6328], ["O", 0.9564, 0.8257, 0.8963], ["Pr", 0.9007, 0.8644, 0.6647], ["Pr", 0.6417, 0.3912, 0.8085], ["O", 0.8479, 0.0412, 0.686], ["O", 0.8312, 0.146, 0.9649], ["Al", 0.4618, 0.3444, 0.8688], ["Al", 0.3306, 0.9942, 0.6447], ["O", 0.84, 0.6715, 0.631], ["O", 0.3546, 0.8746, 0.9057], ["O", 0.805, 0.6481, 0.8039], ["Pr", 0.4246, 0.1105, 0.9302], ["O", 0.6367, 0.0465, 0.8541], ["Pr", 0.259, 0.053, 0.7952], ["O", 0.2855, 0.3089, 0.8624], ["Pr", 0.6573, 0.7624, 0.8019], ["O", 0.0134, 0.6855, 0.6954], ["O", 0.6597, 0.3199, 0.6294], ["Al", 0.8585, 0.6672, 0.7662], ["O", 0.7853, 0.7741, 0.752], ["O", 0.3602, 0.8988, 0.8032], ["O", 0.9941, 0.4924, 0.9634], ["Pr", 0.1877, 0.4618, 0.857], ["O", 0.1257, 0.4642, 0.6951], ["O", 0.908, 0.5394, 0.9039], ["O", 0.848, 0.6885, 0.9636], ["O", 0.1408, 0.6576, 0.8435], ["O", 0.7194, 0.8285, 0.8524], ["O", 0.6691, 0.2205, 0.7831], ["Pr", 0.1729, 0.9122, 0.7186], ["O", 0.4102, 0.3009, 0.7865], ["O", 0.0039, 0.4945, 0.6334], ["Pr", 0.2999, 0.3793, 0.9307], ["O", 0.6665, 0.2181, 0.9025], ["O", 0.1758, 0.8403, 0.6306], ["O", 0.9345, 0.1399, 0.8499], ["O", 0.4777, 0.3348, 0.9064], ["O", 0.3277, 0.1485, 0.6315], ["Pr", 0.5562, 0.8516, 0.9304], ["O", 0.5962, 0.5199, 0.8549], ["O", 0.7563, 0.9925, 0.7865], ["O", 0.1308, 0.4205, 0.8056], ["O", 0.4823, 0.9936, 0.6297], ["Pr", 0.2246, 0.3418, 0.7649], ["O", 0.3745, 0.0503, 0.7486], ["Pr", 0.9283, 0.6527, 0.8605], ["Pr", 0.2029, 0.6622, 0.7931], ["O", 0.0462, 0.7135, 0.7628], ["O", 0.5055, 0.502, 0.9632], ["O", 0.1742, 0.3307, 0.6322], ["Al", 0.7702, 0.0051, 0.8667], ["Pr", 0.615, 0.9921, 0.6726], ["Pr", 0.8876, 0.3006, 0.9276], ["Al", 0.5264, 0.6677, 0.6507], ["O", 0.3345, 0.9382, 0.6804], ["Pr", 0.9471, 0.932, 0.9383], ["Pr", 0.5458, 0.6783, 0.7221], ["Pr", 0.9676, 0.2763, 0.6617], ["O", 0.7995, 0.0062, 0.9047], ["O", 0.6625, 0.8278, 0.6323], ["O", 0.4214, 0.6684, 0.8504], ["O", 0.6572, 0.6604, 0.679], ["Pr", 0.0896, 0.0621, 0.8708], ["O", 0.1606, 0.8542, 0.9624], ["O", 0.4561, 0.7306, 0.6801], ["O", 0.8001, 0.3609, 0.8423], ["O", 0.1765, 0.947, 0.8425], ["O", 0.975, 0.2773, 0.7539], ["O", 0.6245, 0.9342, 0.725], ["O", 0.5036, 0.9989, 0.9633], ["Pr", 0.3629, 0.8856, 0.8548], ["O", 0.3313, 0.187, 0.9653], ["O", 0.1351, 0.309, 0.9656], ["O", 0.7923, 0.1377, 0.6301], ["Al", 0.5704, 0.6666, 0.868], ["O", 0.5076, 0.3032, 0.6873], ["Pr", 0.8743, 0.2274, 0.806], ["Pr", 0.5245, 0.2994, 0.736], ["Pr", 0.1423, 0.6733, 0.9303], ["O", 0.7017, 0.8431, 0.9649], ["O", 0.121, 0.0612, 0.6939], ["Pr", 0.95, 0.462, 0.7258], ["O", 0.666, 0.3334, 0.9619], ["O", 0.7506, 0.4891, 0.7525], ["O", 0.7976, 0.3167, 0.6923], ["O", 0.0043, 0.0172, 0.6294], ["O", 0.3616, 0.6614, 0.6298], ["O", 0.4374, 0.6967, 0.7726], ["Al", 0.6628, 0.22, 0.8647], ["Pr", 0.2013, 0.6672, 0.665], ["O", 0.1094, 0.0876, 0.7636], ["Pr", 0.7296, 0.4735, 0.6648], ["Pr", 0.6926, 0.5187, 0.9297], ["O", 0.1366, 0.4501, 0.9066]]}, "definitions": "The barrier for holes is the channel's valence edge less the insulator's, and that for electrons is the insulator's conduction edge less the channel's. By our own rule, the glass's valence edge passes over one filled level for every 20 anions, which in oxides usually puts it 0.2 to 0.7 eV under the highest, and with nitrogen can put it further. Its conduction edge passes over up to as many empty levels that are spread over fewer than ten atoms.", "run_times": ["r²SCAN and HSE06 on the channel's crystal in our DFT code (8 atoms): 8 s on 16 vCPUs (Intel Xeon).", "melt, quench and vibrations of the glass with PET-MAD, 6 runs (100 atoms): 2,205 to 2,374 s each on 4 vCPUs (AMD EPYC).", "r²SCAN relaxation of the glass in our DFT code, 6 runs (100 atoms): 181 to 1,459 s each on 16 vCPUs (AMD EPYC, Intel Xeon).", "levels of the glass in our DFT code, once with HSE06 and twice with dielectric-dependent PBE0, 6 runs (100 atoms): 278 to 537 s each on 16 vCPUs (AMD EPYC, Intel Xeon).", "melt and quench of the insulator on the channel with PET-MAD, 10 runs (270 atoms): 1,106 to 2,101 s each on 16 vCPUs (AMD EPYC).", "r²SCAN relaxation of the stack in our DFT code, 10 runs (366 atoms): 326 to 868 s each on 16 vCPUs (Intel Xeon)."]}